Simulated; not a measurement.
{"formula": "Na2MnF5", "space_group": "P2_1/c", "property": "dielectric response", "method": {"name": "r²SCAN+U (U = 1.7 eV on Mn) finite displacements for the vibrations and the Born charges, by forces and Berry phases, and HSE06 perturbation theory for the electronic permittivity, at 0 K, in its magnetic order", "program": "dft", "known_error": "In our tests of this method on magnetic insulators in which HSE06 gave a value, most of them with a U, the electronic permittivity was typically 5% from the measured one (12 crystals, whose mean errors reached 10%), and the static one typically 7% (15, many measured at room temperature, whose mean errors reached 21%)."}, "notes": ["Perturbation theory here doesn't take r²SCAN with spin, so the electronic permittivity is HSE06's, on the same structure.", "The indices and the reflectance, at normal incidence, hold well below the gap and above the vibrations, and the polarisability is by Clausius and Mossotti's relation. A single permittivity is a mean over directions, and the single index and the reflectance follow from the mean electronic permittivity. The principal indices are listed lowest first, and the birefringence is their spread.", "Tensors have x along a and y in the plane of a and b, and a Born tensor is that of the atom at its site's listed position, with a row for each direction of the field. An element's sites are numbered in the structure's order.", "The listed frequencies are harmonic, at Γ and transverse, with each degenerate set given once. Stability away from Γ wasn't calculated.", "The remaining notes are on the crystal's structure and ground state.", "In our tests on five chlorides and bromides, the gap in r²SCAN with a U was up to 1.5 eV too narrow. We have tested no fluoride, whose gap may be several eV too narrow.", "r²SCAN+U can choose the wrong magnetic order, or give one to a crystal that really has none."], "values": {"static_permittivity": 6.54, "electronic_permittivity": 2.03, "ionic_permittivity": 4.51, "refractive_index": 1.42, "principal_refractive_indices": [1.403, 1.434, 1.437], "birefringence": 0.034, "reflectance_below_the_gap": 0.031, "electronic_polarisability_Å3_per_formula_unit": 6.26, "static_permittivity_tensor": [[10.1, 0, -0.33], [0, 5.08, 0], [-0.33, 0, 4.46]], "electronic_permittivity_tensor": [[1.97, 0, 0.01], [0, 2.07, 0], [0.01, 0, 2.05]], "born_charges_e": [{"site": "Na1", "mean": 1.09, "tensor": [[1.05, -0.01, -0.04], [0.02, 1.15, 0], [-0.01, 0.07, 1.05]]}, {"site": "Na2", "mean": 1.11, "tensor": [[1.03, -0.01, 0.02], [0, 1.11, -0.01], [-0.01, -0.02, 1.19]]}, {"site": "Mn1", "mean": 2.87, "tensor": [[2.78, 0, 0.08], [0.13, 3.04, 0], [0.06, 0, 2.79]]}, {"site": "Mn2", "mean": 2.84, "tensor": [[2.76, 0.05, 0.03], [-0.08, 2.84, -0.03], [0.05, 0.05, 2.91]]}, {"site": "F1", "mean": -1.0, "tensor": [[-0.74, 0.02, 0.1], [0, -0.83, -0.33], [0.07, -0.3, -1.43]]}, {"site": "F2", "mean": -0.99, "tensor": [[-0.84, 0.28, -0.12], [0.24, -1.39, 0.36], [-0.1, 0.33, -0.75]]}, {"site": "F3", "mean": -1.09, "tensor": [[-1.71, 0.01, -0.01], [0.01, -0.91, -0.03], [0, 0, -0.66]]}, {"site": "F4", "mean": -0.98, "tensor": [[-0.81, 0.12, -0.15], [0.11, -0.98, 0.46], [-0.14, 0.38, -1.16]]}, {"site": "F5", "mean": -0.99, "tensor": [[-0.77, 0.15, 0.15], [0.13, -1.09, -0.46], [0.14, -0.43, -1.1]]}], "infrared_active_frequencies_cm-1": [52, 63, 72, 74, 91, 97, 117, 119, 129, 149, 158, 163, 166, 166, 171, 179, 180, 192, 197, 197, 209, 212, 216, 235, 235, 239, 240, 243, 246, 258, 268, 282, 288, 289, 294, 318, 328, 331, 333, 355, 357, 370, 370, 524, 546, 564, 568, 582, 588, 604, 645], "permittivity_that_each_adds": [0.01, 0.37, 1.21, 0.01, 0.11, 0.0, 0.01, 0.03, 0.0, 0.02, 0.06, 0.06, 0.27, 0.12, 0.01, 0.04, 0.04, 0.02, 0.0, 0.03, 0.08, 0.14, 0.06, 0.11, 0.15, 0.53, 0.0, 0.02, 0.21, 0.01, 0.0, 0.03, 0.03, 0.02, 0.02, 0.03, 0.02, 0.02, 0.0, 0.06, 0.01, 0.15, 0.0, 0.11, 0.0, 0.11, 0.02, 0.1, 0.05, 0.01, 0.01], "other_optical_frequencies_cm-1": [62, 73, 79, 92, 98, 113, 121, 129, 142, 142, 154, 166, 169, 171, 193, 196, 197, 201, 207, 215, 217, 229, 235, 246, 266, 270, 279, 282, 314, 315, 322, 324, 355, 372, 380, 390, 403, 423, 545, 548, 548, 550], "highest_polar_longitudinal_frequency_cm-1": 669}, "structure": {"cell": {"a": 7.704, "b": 5.21, "c": 10.801, "beta": 108.87}, "sites": [["Na", "4e", 0.1503, 0.0145, 0.3698], ["Na", "4e", 0.3443, 0.5637, 0.182], ["Mn", "2a", 0, 0, 0], ["Mn", "2b", 0.5, 0, 0], ["F", "4e", 0.0504, 0.6501, 0.6675], ["F", "4e", 0.11, 0.1973, 0.5728], ["F", "4e", 0.2503, 0.6709, 0.5027], ["F", "4e", 0.3787, 0.2147, 0.8615], ["F", "4e", 0.4957, 0.749, 0.8767]], "relaxed_in": "r²SCAN+U (U = 1.7 eV on Mn)", "starting_structure": "a calculated one from the Materials Project"}, "ground_state": {"method": "r²SCAN+U", "program": "dft", "energy_above_hull_meV_per_atom": 0, "magnetic_order": "antiferromagnetic"}, "notes_on_the_results": {"notes": ["Of the 4.51 that the ions add to the mean permittivity, 1.21 comes from the vibration at 72 cm⁻¹ (kinetic energy 52% F, 25% Na and 23% Mn), 0.53 from that at 239 cm⁻¹ (46% F, 42% Mn and 12% Na) and 0.37 from that at 63 cm⁻¹ (53% F, 32% Mn and 15% Na). The polar vibrations' mean frequency, weighted by what each adds and taken over inverse squares, is 107 cm⁻¹.", "The lowest optical vibration's kinetic energy is 58% F and 34% Mn, and the highest one's 58% F and 41% Mn.", "The structure's symmetry forbids piezoelectricity.", "For comparison, the crystal was relaxed again and calculated wholly in PBEsol, with a U of 3.9 eV on Mn. Its volume there is 2.2% larger. Its gap on the k-mesh is then 2.28 eV. That gives a mean electronic permittivity of 2.18 and a static one of 7.03, with the lowest vibration at 50 cm⁻¹. That relaxation, and any run in PBEsol with phonons or Berry phases, count in this record's times, but not in its values."]}, "run_times": {"this_property": ["r²SCAN+U finite-difference Γ-point phonons with their ground state (32 atoms, 36 k-points, spin-polarised): 32 min on 16 vCPUs (Intel Xeon).", "r²SCAN+U single point with Berry-phase polarisation, 49 runs (32 atoms, 72 k-points, spin-polarised): 19 s to 2.4 min each on 16 vCPUs, summing to 42 min.", "HSE06 single point (32 atoms, 12 k-points, spin-polarised): 6.0 min on 16 vCPUs (Intel Xeon).", "HSE06 DFPT permittivity and Born charges with their ground state (32 atoms, 12 k-points, further k-points of its own for the field's response, spin-polarised): 13 min on 32 vCPUs (Intel Xeon).", "PBEsol+U single point, 3 runs (32 atoms, spin-polarised): from 7 s (24 k-points) to 21 s (96 k-points) on 16 vCPUs (AMD EPYC), summing to 41 s.", "PBEsol+U search for the lowest filling of the orbitals (32 atoms, 9 k-points, spin-polarised, light settings): 34 s on 4 vCPUs (Intel Xeon).", "PBEsol+U relaxation (32 atoms, 24 k-points, spin-polarised, 6 steps): 13 s on 16 vCPUs (AMD EPYC).", "PBEsol+U single point with band energies, 3 runs (32 atoms, 96 k-points, spin-polarised): from 22 s (bands at 15 k-points) to 46 s (bands at 45 k-points) on 16 vCPUs, summing to 1.8 min.", "PBEsol+U DFPT Γ-point phonons, permittivity and Born charges with their ground state (32 atoms, 36 k-points, further k-points of its own for the field's response, spin-polarised): 6.8 min on 16 vCPUs (Intel Xeon).", "Together these used 31 vCPU-hours."]}}